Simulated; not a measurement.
{"material": "amorphous Mg₆₁Ta₃₂Ni₇", "nominal_atomic_percent": {"Mg": 61.0, "Ni": 7.0, "Ta": 32.0}, "how_its_cells_were_made": "The learned potential PET-MAD-S 1.6 cooled 6 melts of about 100 atoms (starting temperature 2300 to 2500 K) at 26 to 77 K/ps, with its pressure corrected to DFT's, to 45% of their starting temperature, and then to 300 K in a few ps. VASP, in r²SCAN at one k-point, without spin, then relaxed each glass's atoms and volume at 0 K. So fast a quench leaves more disorder than a real glass has, and the composition may really crystallise or unmix.", "caution": "Some of these results are doubtful; see the notes after them.", "cell": "Number 5 of 6. One cell's values scatter about the glass's.", "atoms_in_the_cell": {"Mg": 61, "Ni": 7, "Ta": 32}, "structure": {"method": "A learned potential's quench, relaxed in r²SCAN by VASP.", "cubic_cell_side_angstrom": 12.608, "positions_angstrom": {"Mg": [[3.32, 12.01, 8.35], [6.89, 6.88, 0.94], [8.02, 7.07, 5.69], [12.5, 6.78, 4.26], [10.39, 4.6, 4.16], [6.16, 10.75, 2.37], [12.6, 3.97, 6.54], [7.69, 11.63, 12.41], [11.9, 9.16, 2.5], [10.58, 6.65, 6.58], [10.29, 10.13, 10.16], [8.25, 5.04, 11.27], [3.53, 0.08, 3.06], [6.88, 1.74, 6.85], [8.53, 0.01, 9.55], [6.34, 11.35, 7.85], [12.24, 12.37, 2.6], [9.25, 1.36, 1.1], [10.56, 11.2, 0.3], [7.15, 1.96, 11.63], [11.88, 6.06, 1.45], [2.52, 5.3, 5.05], [5.59, 9.27, 12.32], [3.68, 11.69, 0.42], [6.22, 0.98, 1.73], [12.14, 8.49, 12.15], [7.19, 5.34, 3.52], [4.89, 1.98, 9.25], [0.79, 11.24, 12.55], [3.1, 4.16, 7.74], [5.28, 4.06, 5.27], [9.11, 7.81, 11.64], [2.02, 10.19, 2.59], [7.31, 9.73, 10.06], [5.49, 4.28, 10.88], [10.08, 9.23, 4.87], [5.9, 5.27, 7.94], [3.94, 2.88, 2.91], [2.67, 8.86, 12.3], [0.61, 0.37, 7.57], [7.94, 3.28, 9.11], [11.77, 11.58, 5.42], [8.6, 9.4, 1.68], [5.24, 12.03, 10.71], [1.49, 4.38, 2.44], [3.58, 1.57, 6.27], [7.1, 9.76, 5.14], [11.72, 2.73, 2.34], [2.19, 11.43, 5.25], [1.2, 1.78, 4.39], [5.81, 12.45, 4.89], [9.45, 4.34, 1.12], [8.65, 4.22, 6.47], [0.11, 2.61, 9.48], [10.67, 1.69, 4.98], [8.95, 12.01, 3.31], [10.31, 1.75, 7.95], [6.14, 3.94, 1.14], [8.93, 11.96, 6.4], [9.45, 7.04, 2.87], [7.9, 2.4, 3.85]], "Ni": [[3.28, 4.21, 0.67], [6.82, 7.97, 3.27], [2.42, 1.91, 8.74], [0.32, 9.24, 5.12], [2.76, 10.84, 10.67], [4.32, 10.32, 4.05], [10.89, 11.67, 8.11]], "Ta": [[3.57, 6.28, 9.96], [11.54, 0.16, 10.25], [11.98, 1.2, 12.55], [1.74, 1.55, 1.05], [6.12, 7.13, 10.35], [4.12, 2.06, 12.47], [1.4, 6.18, 11.95], [4.4, 9.74, 6.41], [3.46, 7.15, 7.37], [4.23, 6.36, 12.59], [8.57, 6.64, 8.81], [11.23, 5.48, 11.25], [10.23, 2.68, 11.01], [4.43, 8.42, 2.39], [1.4, 8.15, 9.71], [9.0, 9.16, 7.72], [6.27, 8.16, 7.73], [4.19, 9.22, 9.35], [10.66, 4.63, 8.83], [4.31, 5.85, 2.76], [2.69, 3.59, 10.67], [0.75, 6.99, 7.11], [1.86, 9.63, 7.42], [0.56, 10.75, 9.6], [1.98, 7.22, 2.07], [5.18, 7.26, 5.07], [0.89, 5.28, 9.33], [1.96, 0.72, 10.9], [11.75, 9.42, 7.42], [11.29, 7.43, 9.3], [2.57, 8.21, 4.79], [0.38, 3.66, 12.29]]}}, "density": {"method": "The volume that VASP's r²SCAN gave after the learned potential's quench.", "known_error": "Against 31 measured amorphous metals it was 3% high on average, and its root-mean-square error in a change was 9%.", "g_per_cm3": 6.37}, "resistivity": {"method": "Calculated by the Kubo–Greenwood formula, in r²SCAN without spin, by our plane-wave PAW DFT code, at 500 eV on a shifted 3×3×3 mesh. The formula's delta function is broadened to a half-width of 0.1 eV at 1/e of its height. The conductivity is averaged over the axes. The structure is VASP's relaxed one, with no thermal motion, so the temperature enters only by the Fermi function. Spin–orbit coupling, localisation beyond the cell, and a real sample's impurities, voids and surfaces are left out.", "known_error": "It narrowly missed our bar on 93 measured amorphous metals with under 40% of Mn, Fe and Co. It was about 10% low on average, and the root-mean-square error of the logarithm was 26% (32% among films), against 53% for one constant. By a split made afterwards, the 71 that are based on transition metals give 21% against 28%, with 83% of clearly different pairs in the right order, where our bar is 85%. All ten that measure over 300 µΩ cm came out at 0.4 to 0.7 of that. Only one of the 93 held nitrogen, and none was a boride or phosphide of an early transition metal.", "at_300_k_microohm_cm": 148.0, "at_other_broadenings_microohm_cm": {"0.05 eV": 148.0, "0.2 eV": 150.0, "0.4 eV": 146.0}, "notes_on_the_results": {"cautions": ["Among the checked alloys that were calculated at 100 to 200 µΩ cm, one constant did as well as this method (22%), so a small difference from another such alloy may not be real."]}}, "density_of_states": {"method": "Our sums over the same levels, in r²SCAN without spin, by our plane-wave PAW DFT code, each broadened by exp(−x²/s²) with s = 0.15 eV, and counting both spins.", "known_error": "It wasn't checked against measurements. A measured Sommerfeld coefficient is larger than the bare one, by the electrons' coupling to vibrations and spins.", "at_the_fermi_level_per_ev_and_atom": 0.54}, "notes_on_the_results": {"caution": ["Some or all of this alloy's cells have partly unmixed, into domains about as wide as a cell. So the values can depend on the cell's size, and needn't be a uniform glass's."]}, "run_times": ["r²SCAN ground state and Kubo–Greenwood sums in our DFT code (100 atoms): 310 s on 16 vCPUs (AMD EPYC)."]}